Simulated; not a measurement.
{"formula": "DyPtSb", "space_group": "F-43m", "property": "point defect", "of": {"defect": "Pt vacancy"}, "method": {"name": "HSE06 supercell at one k-point, with the atoms held where r²SCAN left them after a search in PBEsol, and corrected for its size", "program": "VASP 6.6.1, with our DFT code for the band gap and the permittivities, and pydefect 0.10.1 for the correction"}, "notes": ["The remaining notes are on the crystal's structure and ground state.", "Dy is calculated as trivalent, with its 4f electrons held in the core, so their moment and levels are left out. Its PAW file is pslibrary's, regenerated with an added f projector that was set by agreement with VASP.", "The ground state's band edges weren't searched for again with spin–orbit coupling, so its gap with that may be too wide. The ground state's two gaps alone don't show whether spin–orbit coupling has inverted the bands.", "With spin–orbit coupling a gap in r²SCAN is usually too narrow, unless the bands are inverted, so it needn't be nearer the real one than the gap without.", "The ground state's values with spin–orbit coupling are our DFT code's without it, plus the changes that VASP finds in r²SCAN, since our DFT code can't add it with our PAW files that hold 4f electrons in the core."], "caution": "Some of these results are doubtful; see the notes after them.", "values": {"host_band_gap_eV": 0.77, "stable_charges": [0], "transition_levels": []}, "structure": {"cell": {"a": 6.568}, "sites": [["Dy", "4a", 0, 0, 0], ["Pt", "4c", 0.25, 0.25, 0.25], ["Sb", "4b", 0.5, 0.5, 0.5]], "relaxed_in": "r²SCAN", "starting_structure": "a calculated one from the Materials Project"}, "ground_state": {"method": "r²SCAN", "program": "our DFT code", "energy_above_hull_meV_per_atom": 0, "magnetic_order_without_4f_moments": "none"}, "notes_on_the_results": {"notes": ["Charges from +2 to −2 were calculated, in a supercell of 48 atoms whose images lie 11.4 Å apart. There, at one mean-value k-point, away from Γ, VASP relaxed ten defect structures with PBEsol, and then, with r²SCAN, the best at each charge that the defect held. A relaxation stops, often at its first step in the second functional, once it is predicted to gain under 4 meV more in the first or 8 meV in the second, and that gain is counted. One that runs out of steps may have up to 50 meV left. The size correction (after Kumagai and Oba) uses a static permittivity of 19.4. Across a direct gap of only 0.44 eV that permittivity may be too large, and so the correction too small.", "VASP then ran HSE06 on one of the defect's structures and on the perfect cell, with the atoms held. Those are the states that were stable in r²SCAN or might become so, and the hybrid hasn't tested any other charge. The valence-band top is the perfect cell's highest level, moved by r²SCAN's step from its k-point to the true top, and the gap of 0.8 eV is HSE06's by our DFT code. These values leave out spin–orbit coupling, which narrows the ground state's gap by 0.24 eV. The 4f electrons of Dy are held in the core, so any band edge, level or trapping that they would bring is left out.", "The defect is neutral at every Fermi level, with no level found in the gap. No positive state was found to be stable in the gap. No negative state was found to be stable in the gap.", "Counting from the valence-band top, the study from r²SCAN's energies, in the same gap, has no level in the gap.", "At a charge of 0, its 4 nearest Dy (at first 2.84 Å away) move about 0.15 Å inwards, and its 4 nearest Sb (at first 2.84 Å away) move about 0.05 Å outwards.", "The remaining notes are on the crystal's structure and ground state.", "Without spin–orbit coupling, a narrow gap in r²SCAN of a compound of Sb, Te, Hg or Tl can be too wide as well as too narrow."], "on_the_method": {"known_error": "This sort of defect wasn't checked systematically, but donors' levels deeper than 0.1 eV were 0.3 eV from measured ones on average, and anion vacancies' 0.5 eV."}}, "run_times": {"this_property": ["Our DFT code, r²SCAN single point (3 atoms, 5×5×5 k-mesh): 4 s on 4 vCPUs (AMD EPYC).", "Our DFT code, HSE06 single point (3 atoms, 6×6×6 k-mesh): 10 s on 16 vCPUs (AMD EPYC).", "Our DFT code, r²SCAN single point with band energies (3 atoms, 7×7×7 k-mesh, bands at 4 k-points): 5 s on 4 vCPUs (AMD EPYC).", "Our DFT code, r²SCAN DFPT Γ-point phonons, permittivity and Born charges with their ground state (3 atoms, 8×8×8 k-mesh, 10×10×10 non-uniform k-mesh for the field's response in a reduced basis): 2.3 min on 4 vCPUs (AMD EPYC).", "pydefect, finite-size charge corrections, 8 runs: 2 to 3 s each on 4 vCPUs (AMD EPYC), summing to 18 s.", "Its runs, timed or not, include those on the perfect crystal, and the semilocal search for the defect's structures."]}}